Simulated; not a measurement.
{"formula": "Li6ZnO4", "space_group": "P4_2/nmc", "property": "phonon spectrum", "method": {"name": "harmonic phonons by finite displacements in r²SCAN", "program": "The DFT code for the forces and phonopy 4.13 for the interpolation, with our own scripts for the force constants and sums", "known_error": "In our tests of r²SCAN on insulators without moments, the highest optical frequency at Γ, without any longitudinal shift, was typically 1.3% from the measured one (91 crystals) and the entropy at 298 K 1.2% (62), with nine in ten within about 6 and 4%, but one soft polar mode was 30% too low."}, "notes": ["The force constants are from frozen waves at 12 distinct wavevectors, on a superlattice that is at least 18 Å across.", "The LO–TO splitting is from Born charges and ε∞ found by perturbation theory with r²SCAN.", "The optical frequencies at Γ are without the shift of the longitudinal modes.", "The sums over the modes are given whether or not the crystal survives to each temperature, and leave out anharmonicity and thermal expansion.", "An instability between the calculated wavevectors could be missed, as could a weak one to a uniform strain.", "The Debye temperature is that of a Debye spectrum with the same mean frequency, and can lie far from the usual one, which rests on the sound waves.", "The dispersion's lines are in the reciprocal axes of the conventional cell, and run from Γ up to the wave that doubles the primitive cell. A point with * is interpolated, which is least sure for the lowest branches, and can make a real mode imaginary. At ζ = 0 the longitudinal modes have their shift for that direction.", "The remaining notes are on the crystal's structure and ground state.", "The gap in r²SCAN is typically 20 to 30% too narrow, by our tests."], "structure": {"origin_choice": 2, "cell": {"a": 6.486, "c": 4.621}, "sites": [["Li", "4d", 0.25, 0.25, 0.2063], ["Li", "8f", 0.532, 0.468, 0.25], ["Zn", "2a", 0.75, 0.25, 0.75], ["O", "8g", 0.25, 0.0134, 0.4669]], "relaxed_in": "r²SCAN", "starting_structure": "a calculated one from the Materials Project"}, "values": {"has_imaginary_modes": false, "highest_frequency_cm-1": 741, "optical_frequencies_at_gamma_cm-1": [137, 166, 166, 194, 213, 213, 214, 239, 239, 239, 268, 270, 270, 280, 294, 294, 302, 311, 311, 318, 318, 345, 345, 373, 379, 400, 401, 404, 404, 404, 404, 404, 409, 433, 442, 458, 462, 462, 470, 470, 477, 482, 482, 482, 505, 506, 525, 525, 527, 527, 575, 583, 583, 590, 595, 596, 664, 664, 671, 694, 694, 696, 696], "highest_longitudinal_frequency_at_gamma_cm-1": 741, "frequencies_at_zone_boundary_cm-1": {"X": [107, 107, 109, 109, 161, 161, 194, 194, 207, 207, 249, 249, 256, 256, 266, 266, 293, 293, 297, 297, 325, 325, 335, 335, 361, 361, 368, 368, 381, 381, 397, 397, 405, 405, 412, 412, 428, 428, 450, 450, 467, 467, 471, 471, 485, 485, 509, 509, 529, 529, 532, 532, 568, 568, 589, 589, 598, 598, 664, 664, 677, 677, 678, 678, 727, 727], "M": [117, 117, 132, 132, 166, 166, 169, 169, 201, 201, 235, 235, 271, 271, 289, 289, 293, 293, 304, 304, 306, 306, 342, 342, 347, 347, 375, 375, 399, 399, 404, 404, 418, 418, 419, 419, 423, 423, 438, 438, 441, 441, 486, 486, 504, 504, 518, 518, 519, 519, 528, 528, 533, 533, 585, 585, 604, 604, 663, 663, 669, 669, 692, 692, 740, 740], "R": [117, 117, 132, 132, 173, 173, 231, 231, 237, 237, 240, 240, 282, 282, 294, 294, 315, 315, 325, 325, 338, 338, 345, 345, 350, 350, 362, 362, 374, 374, 388, 388, 390, 390, 404, 404, 442, 442, 468, 468, 481, 481, 492, 492, 509, 509, 510, 510, 521, 521, 522, 522, 539, 539, 572, 572, 600, 600, 628, 628, 645, 645, 651, 651, 714, 714], "Z": [124, 124, 130, 130, 144, 144, 209, 209, 227, 227, 227, 227, 294, 294, 305, 305, 310, 310, 318, 318, 343, 343, 345, 345, 350, 350, 360, 360, 362, 362, 393, 393, 393, 393, 434, 434, 435, 435, 455, 455, 468, 468, 502, 502, 523, 523, 524, 524, 524, 524, 545, 545, 551, 551, 552, 552, 553, 553, 617, 617, 654, 654, 661, 661, 723, 723], "A": [126, 126, 158, 158, 158, 158, 210, 210, 242, 242, 273, 273, 273, 273, 279, 279, 322, 322, 326, 326, 327, 327, 327, 327, 346, 346, 375, 375, 381, 381, 381, 381, 422, 422, 422, 422, 444, 444, 462, 462, 468, 468, 492, 492, 492, 492, 494, 494, 526, 526, 547, 547, 547, 547, 581, 581, 606, 606, 610, 610, 638, 638, 638, 638, 724, 724]}, "dispersion_cm-1": {"(ζ, 0, 0)": {"ζ = 0": [0, 0, 0, 137, 166, 166, 194, 213, 214, 229, 239, 239, 250, 268, 270, 270, 280, 293, 294, 302, 311, 318, 318, 318, 345, 345, 373, 379, 400, 401, 404, 404, 404, 404, 407, 409, 433, 442, 458, 462, 468, 470, 477, 482, 482, 482, 505, 506, 508, 525, 527, 527, 575, 583, 583, 590, 595, 596, 663, 664, 664, 671, 694, 694, 696, 741], "ζ = 1/4*": [59, 60, 96, 134, 146, 169, 195, 209, 211, 214, 240, 241, 248, 272, 273, 281, 285, 289, 292, 298, 319, 321, 327, 327, 345, 349, 373, 382, 385, 389, 392, 404, 410, 411, 411, 414, 422, 437, 446, 462, 466, 468, 477, 477, 480, 494, 501, 513, 516, 526, 526, 531, 575, 581, 584, 588, 596, 597, 656, 666, 668, 676, 687, 690, 709, 738], "ζ = 1/2": [107, 107, 109, 109, 161, 161, 194, 194, 207, 207, 249, 249, 256, 256, 266, 266, 293, 293, 297, 297, 325, 325, 335, 335, 361, 361, 368, 368, 381, 381, 397, 397, 405, 405, 412, 412, 428, 428, 450, 450, 467, 467, 471, 471, 485, 485, 509, 509, 529, 529, 532, 532, 568, 568, 589, 589, 598, 598, 664, 664, 677, 677, 678, 678, 727, 727]}, "(ζ, ζ, 0)": {"ζ = 0": [0, 0, 0, 137, 166, 166, 194, 213, 214, 229, 239, 239, 250, 268, 270, 270, 280, 293, 294, 302, 311, 318, 318, 318, 345, 345, 373, 379, 400, 401, 404, 404, 404, 404, 407, 409, 433, 442, 458, 462, 468, 470, 477, 482, 482, 482, 505, 506, 508, 525, 527, 527, 575, 583, 583, 590, 595, 596, 663, 664, 664, 671, 694, 694, 696, 741], "ζ = 1/4": [80, 81, 128, 131, 145, 162, 195, 196, 204, 211, 237, 250, 252, 258, 284, 284, 292, 293, 294, 296, 319, 322, 323, 331, 348, 363, 365, 378, 386, 390, 392, 397, 411, 415, 415, 417, 428, 429, 440, 453, 458, 464, 476, 480, 488, 490, 511, 513, 519, 520, 527, 534, 564, 570, 582, 593, 595, 599, 657, 663, 666, 680, 684, 693, 718, 741], "ζ = 1/2": [117, 117, 132, 132, 166, 166, 169, 169, 201, 201, 235, 235, 271, 271, 289, 289, 293, 293, 304, 304, 306, 306, 342, 342, 347, 347, 375, 375, 399, 399, 404, 404, 418, 418, 419, 419, 423, 423, 438, 438, 441, 441, 486, 486, 504, 504, 518, 518, 519, 519, 528, 528, 533, 533, 585, 585, 604, 604, 663, 663, 669, 669, 692, 692, 740, 740]}, "(0, 0, ζ)": {"ζ = 0": [0, 0, 0, 137, 166, 166, 199, 213, 213, 214, 239, 239, 239, 268, 270, 270, 280, 293, 294, 311, 311, 318, 318, 318, 345, 345, 373, 379, 400, 404, 404, 404, 404, 404, 409, 415, 433, 442, 458, 462, 462, 470, 470, 477, 482, 482, 482, 505, 525, 525, 527, 527, 575, 583, 583, 590, 595, 596, 664, 664, 671, 694, 694, 696, 696, 722], "ζ = 1/4": [81, 81, 113, 132, 160, 160, 216, 218, 218, 231, 236, 236, 236, 268, 277, 277, 292, 311, 312, 312, 326, 338, 338, 347, 349, 352, 352, 366, 370, 370, 395, 406, 406, 411, 419, 435, 447, 449, 456, 457, 457, 460, 466, 466, 497, 507, 511, 511, 517, 517, 540, 540, 558, 571, 571, 575, 583, 587, 642, 652, 657, 657, 681, 681, 717, 723], "ζ = 1/2": [124, 124, 130, 130, 144, 144, 209, 209, 227, 227, 227, 227, 294, 294, 305, 305, 310, 310, 318, 318, 343, 343, 345, 345, 350, 350, 360, 360, 362, 362, 393, 393, 393, 393, 434, 434, 435, 435, 455, 455, 468, 468, 502, 502, 523, 523, 524, 524, 524, 524, 545, 545, 551, 551, 552, 552, 553, 553, 617, 617, 654, 654, 661, 661, 723, 723]}}, "density_of_states": {"bin_width_cm-1": 40, "percent_of_modes": [0, 0, 2, 4, 3, 5, 7, 8, 9, 9, 9, 8, 8, 8, 7, 2, 7, 2, 2]}, "mean_frequency_cm-1": 410, "mean_frequency_by_element_cm-1": {"Li": 456, "Zn": 188, "O": 397}, "debye_temperature_of_the_mean_frequency_K": 787, "widest_gap_cm-1": 0, "zero_point_energy_meV_per_atom": 76.3, "vibrational_free_energy_meV_per_atom": {"50 K": 76, "100 K": 76, "200 K": 71, "298 K": 59, "600 K": -10, "1000 K": -156}, "vibrational_entropy_J_per_K_mol_atoms": {"50 K": 0.4, "100 K": 2.1, "200 K": 8.1, "298 K": 14.3, "600 K": 28.8, "1000 K": 40.9}, "isochoric_heat_capacity_J_per_K_mol_atoms": {"50 K": 1.0, "100 K": 4.7, "200 K": 13.1, "298 K": 17.9, "600 K": 22.8, "1000 K": 24.1}, "isochoric_specific_heat_at_298_K_J_per_g_K": 1.15, "mean_on_site_force_constant_N_per_m": {"Li": 94, "Zn": 186, "O": 167}, "rms_displacement_along_one_axis_at_298_K_Å": {"Li": 0.1, "Zn": 0.076, "O": 0.077}, "rms_displacement_along_one_axis_at_0_K_Å": {"Li": 0.078, "Zn": 0.041, "O": 0.056}, "rms_displacement_by_axis_at_298_K_Å": {"Li": {"c": 0.097, "perpendicular to c": 0.101}, "Zn": {"c": 0.085, "perpendicular to c": 0.071}, "O": {"c": 0.076, "perpendicular to c": 0.078}}}, "ground_state": {"method": "r²SCAN", "program": "dft", "energy_above_hull_meV_per_atom": 0, "magnetic_order": "none"}, "notes_on_the_results": {"notes": ["The zone's boundary is listed only where a wave doubles the cell. The softest mode there has 55% of its kinetic energy on Zn, 28% on O and 16% on Li, and moves the atoms mostly perpendicular to c. Zn moves furthest.", "The spectrum has no gap wider than 6 cm⁻¹."]}, "run_times": {"this_property": ["r²SCAN single point, 13 runs (22 atoms, 64 k-points): 10 to 18 s each on 4 vCPUs (AMD EPYC), summing to 3.4 min.", "r²SCAN single point, 90 runs: from 8 s (44 atoms, 32 k-points) to 28 s (88 atoms, 16 k-points) on 16 vCPUs (AMD EPYC), summing to 24 min.", "r²SCAN DFPT permittivity and Born charges with their ground state (22 atoms, 48 k-points, further k-points of its own for the field's response): 10 s on 16 vCPUs (AMD EPYC).", "phonopy, phonon spectrum and thermal properties from given force constants (22 atoms): 5 s on 4 vCPUs (AMD EPYC).", "phonopy, phonon density of states from given force constants (22 atoms): 4 s on 4 vCPUs (AMD EPYC).", "phonopy, phonon dispersion from given force constants (22 atoms): 3 s on 4 vCPUs (AMD EPYC).", "Together these used 6.7 vCPU-hours."]}}